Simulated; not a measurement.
{"formula": "WO2F2", "space_group": "Pmc2_1", "property": "one free layer's structure and bands, and the energy to peel it off the crystal", "method": {"name": "r²SCAN+rVV10, with HSE06 for the gap that is marked so", "program": "dft", "known_error": "In our tests its exfoliation energies lay within the wide scatter of measurements for three crystals and 35% under the one measurement for a fourth, the gaps of 11 monolayers were on average a fifth narrower than tunnelling spectra give on a substrate (which itself narrows them), and the ionisation energies of three dichalcogenides were within 0.15 eV of the usual values on a substrate, so that with the narrow gaps their affinities came out 0.4 to 0.6 eV too large, while wide-gap BN's ionisation energy was 1.5 eV too small. Those tests were all without HSE06."}, "notes": ["X lies along the layer's a, and Y along its b.", "The layer's other figures leave out spin–orbit coupling.", "The shortest contact between the crystal's layers is F–F.", "The layer was relaxed with about 14 Å of vacuum between its images, keeping its symmetry, and wasn't tested for distortions or unstable vibrations. Its cell is converged to about 0.3% by its stress, with any steps made between relaxations in fixed cells.", "The space group and the ground state are the bulk crystal's, as are the sizes of the errors in the later notes, though their warnings about the method hold for the layer too.", "The remaining notes are on the crystal's structure and ground state.", "The gap in r²SCAN+rVV10 is typically 20 to 30% too narrow, by our tests."], "caution": "Some of these results are doubtful; see the notes after them.", "values": {"exfoliation_energy_meV_per_Å2": 3.5, "exfoliation_energy_meV_per_atom": 10, "exfoliation_energy_from_a_better_stacking_meV_per_Å2": 24.1, "layer_band_gap_eV": 2.85, "layer_gap_is_direct": false, "layer_least_direct_gap_eV": 3.77, "layer_valence_top_at": "X", "layer_conduction_bottom_at": "Γ", "layer_band_gap_hse06_eV": 3.8, "layer_band_gap_with_spin_orbit_eV": 2.81, "layer_ionisation_energy_eV": 9.13, "layer_electron_affinity_eV": 6.28, "layer_magnetic_order": "none", "layer_thickness_between_outermost_nuclei_Å": 3.61, "layer_strain_when_freed_percent": 0.0, "layer_spacing_in_the_crystal_Å": 6.46, "shortest_contact_between_layers_Å": 2.84}, "structure": {"free_layer": {"layer_group_in_its_standard_setting": "pb2_1m", "cell": {"a": 3.878, "b": 7.67, "gamma": 90.0}, "columns": ["element", "x", "y", "height_Å"], "atoms": [["W", 0.0539, 0.6142, 0.0], ["W", 0.9461, 0.1142, 0.0], ["O", 0.0051, 0.3858, 0.0], ["O", 0.496, 0.1331, 0.0], ["O", 0.504, 0.6331, 0.0], ["O", 0.9949, 0.8858, 0.0], ["F", 0.0186, 0.1489, -1.807], ["F", 0.9814, 0.6489, -1.807], ["F", 0.0186, 0.1489, 1.807], ["F", 0.9814, 0.6489, 1.807]], "relaxed_in": "r²SCAN+rVV10"}, "bulk_crystal": {"cell": {"a": 6.459, "b": 3.878, "c": 7.67}, "sites": [["W", "2a", 0, 0.0539, 0], ["O", "2a", 0, 0.0052, 0.2284], ["O", "2a", 0, 0.496, 0.481], ["F", "4c", 0.2798, 0.0186, 0.4654]], "relaxed_in": "r²SCAN+rVV10", "starting_structure": "a calculated one from the Materials Project"}}, "ground_state": {"method": "r²SCAN+rVV10", "program": "dft", "energy_above_hull_meV_per_atom": 60, "magnetic_order": "none"}, "notes_on_the_results": {"notes": ["The exfoliation energy lies outside the usual range, so it may be wrong.", "By an estimate from runs of rigid layers, the crystal would gain 20.6 meV/Å² by sliding its layers to another stacking.", "Where the edges lie is less sure than the gap, since other valleys may come close.", "In HSE06, by the DFT code, at the same positions and without spin–orbit coupling, the layer's gap is 3.80 eV, indirect by 1.04 eV. The crystal's gap in HSE06 is 3.80 eV.", "In the DFT code's r²SCAN+rVV10, the layer's gap is 2.81 eV with spin–orbit coupling and 2.85 eV without.", "The remaining notes are on the crystal's structure and ground state.", "The crystal lies 60 meV per atom above another structure of this formula, one from the Materials Project in space group Cmcm."]}, "run_times": {"this_property": ["r²SCAN+rVV10 single point, 45 runs (10 atoms): from 10 s to 20 s (both of those: 90 k-points) on 4 vCPUs (AMD EPYC), summing to 10 min.", "r²SCAN+rVV10 relaxation in a fixed cell, 3 runs (10 atoms, 18 k-points, cell with vacuum): from 21 s (2 steps) to 27 s (6 steps) on 4 vCPUs (AMD EPYC), summing to 70 s.", "r²SCAN+rVV10 single point with band energies, 2 runs (10 atoms, 18 k-points, bands at 45 k-points, cell with vacuum): 15 s each on 16 vCPUs (AMD EPYC).", "r²SCAN+rVV10 single point with band energies, 4 runs (10 atoms, 18 k-points, cell with vacuum): from 19 s (bands at 15 k-points) to 22 s (bands at 21 k-points) on 4 vCPUs (AMD EPYC), summing to 81 s.", "HSE06 single point with band energies (10 atoms, 24 k-points, bands at 2 k-points, cell with vacuum): 17 s on 32 vCPUs (AMD EPYC).", "HSE06 single point (10 atoms, 54 k-points): 8 s on 16 vCPUs (AMD EPYC).", "r²SCAN+rVV10+SOC single point with band energies (10 atoms, 12 k-points, bands at 14 k-points, cell with vacuum): 16 s on 16 vCPUs (AMD EPYC).", "Together these used 75 vCPU-minutes."]}}